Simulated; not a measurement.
{"formula": "BaCuF6", "space_group": "R-3m", "property": "plasma frequency and Fermi velocity", "method": {"name": "r²SCAN", "program": "The DFT code and BoltzTraP2 26.3.1", "known_error": "In our tests on 28 metals, its plasma frequencies missed the measured ones by 13% in the median and were mostly too high, most of all in the magnets Fe and FeSn, at 1.7 and 2.6 times the measured."}, "notes": ["BoltzTraP2 interpolated the bands from 248 irreducible k-points. The sums over the Fermi surface are at 300 K, without spin–orbit coupling. The plasma frequency is Drude's, unscreened. All electrons are taken to have one mean free path λ, which isn't calculated. Correlations that make electrons heavier are left out.", "These are the figures of the magnetic order that is given, and can change much with that order.", "The remaining notes are on the crystal's structure and ground state.", "Without a U, r²SCAN can turn an insulating oxide or halide with moments into a metal.", "r²SCAN can give a metal moments that are too large, or that the real one lacks, and can choose the wrong order."], "caution": "The crystal's structure or ground state is in some doubt; see the notes after the results.", "values": {"plasma_frequency_eV": 1.33, "rms_fermi_velocity_1e5_m_per_s": 1.28, "resistivity_times_mean_free_path_1e-16_ohm_m2": 37.7, "lowest_plasma_frequency_eV": 1.17, "highest_plasma_frequency_eV": 1.6, "resistivity_times_mean_free_path_along_best_axis_1e-16_ohm_m2": 25.9, "resistivity_times_mean_free_path_along_worst_axis_1e-16_ohm_m2": 48.7, "spin_polarisation_of_current_percent": 100}, "structure": {"cell": {"a": 7.373, "c": 6.968}, "sites": [["Ba", "3a", 0, 0, 0], ["Cu", "3b", 0, 0, 0.5], ["F", "18h", 0.114, 0.886, 0.6572]], "relaxed_in": "r²SCAN", "starting_structure": "a calculated one, made by putting other elements into a structure from the Materials Project or the Crystallography Open Database and relaxing it with the learned potential PET-OMat"}, "ground_state": {"method": "r²SCAN", "program": "dft", "energy_above_hull_meV_per_atom": 11, "magnetic_order": "ferromagnetic", "kind_of_order_is_decided_in_this_method": false}, "notes_on_the_results": {"notes": ["The plasma frequency is 1.17 eV in the ab plane and 1.60 along c, with a root mean square of 1.33.", "The resistivity times λ is 48.7 × 10⁻¹⁶ Ω m² in the ab plane and 25.9 along c, with a harmonic mean of 37.7.", "The mean plasma frequency is 1.33 eV for the majority spin and 0.00 eV for the minority spin, which add in squares. In these sums the two spins have 0.56 and 0.00 states per eV and atom. With one relaxation time, the current's spin polarisation is 100%, in favour of the majority spin.", "The remaining notes are on the crystal's structure and ground state.", "The magnetic order is undecided, since the lowest states are too close to rank with confidence.", "The Cu ions lie on a symmetry axis and, by a rough count from the net moment, may have their d level partly filled. Uniform strains that split it led to no clearly lower state, but no run started from a Jahn–Teller distortion that alternates from ion to ion. So r²SCAN could have missed a gap that needs such a distortion, or an order of the orbitals or charges."]}, "run_times": {"this_property": ["r²SCAN single point with band energies, 3 runs (8 atoms, 10×10×10 k-mesh, spin-polarised): from 13 s (bands at 94 k-points) to 18 s (bands at 320 k-points) on 16 vCPUs (AMD EPYC), summing to 48 s.", "BoltzTraP2, band interpolation and Boltzmann transport, 2 runs (8 atoms, 2 bands): 2 s (94 irreducible k-points) and 2 s (248 irreducible k-points) on 4 vCPUs (AMD EPYC).", "Together these used 13 vCPU-minutes."]}}